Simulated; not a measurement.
{"formula": "C12H8S4", "space_group": "P-1", "property": "orbital make-up of the electronic states", "method": {"name": "r²SCAN+rVV10, with Löwdin's projections of the states", "program": "our DFT code", "known_error": "In our tests on 61 crystals, our DFT code and VASP agreed within 0.05 eV on a centre and 1 point on a share nine times in ten, but another choice of orbitals often changes a share by 10 to 60% of itself, and typically moves a centre by 0.1 eV, or by 0.3 for an early metal's d and 0.7 for a metal's p."}, "notes": ["Our DFT code projects the states on free atoms' orbitals, made orthogonal by Löwdin's method, and our own script averages over energy, so counts and shares are approximate.", "A shell's centre is the mean energy of the middle 80% of its filled states, over all its element's atoms, and its marks are the means around their 10% and 90% points. Its count includes its share of the bonds, so a formally empty shell has one too.", "Energies are from the valence-band top, and states are counted down to −12 eV, or −17 for C 2p and S 3p. A shell may have gaps between its marks, so its centre is a mean and needn't be a level. Weight in a distant band can pull a mark far out, and the centre too.", "The shares of the highest filled and the lowest empty state are means over any states that are degenerate with them. Those within 0.3 eV can differ, since a flatter band nearby can outweigh that state.", "The rest of the states lies in shells that aren't named, such as most elements' outer s, or in no orbital, as between the atoms.", "The remaining notes are on the crystal's structure and ground state.", "In a crystal of molecules, the gap in r²SCAN+rVV10 was typically 35 to 45% narrower than by G₀W₀ in our tests."], "structure": {"cell": {"a": 6.984, "b": 7.218, "c": 7.171, "alpha": 113.6, "beta": 95.82, "gamma": 116.98}, "sites": [["C", "2i", 0.0437, 0.1347, 0.3277], ["C", "2i", 0.0969, 0.3129, 0.5354], ["C", "2i", 0.1967, 0.065, 0.282], ["C", "2i", 0.3021, 0.4222, 0.6993], ["C", "2i", 0.3997, 0.1696, 0.4447], ["C", "2i", 0.4541, 0.3468, 0.6548], ["H", "2i", 0.0211, 0.6315, 0.4257], ["H", "2i", 0.1183, 0.9521, 0.7972], ["H", "2i", 0.1569, 0.9258, 0.1209], ["H", "2i", 0.5183, 0.1135, 0.4101], ["S", "2i", 0.28, 0.5261, 0.1513], ["S", "2i", 0.3668, 0.6675, 0.9499]], "relaxed_in": "r²SCAN+rVV10", "starting_structure": "a measured one from the Crystallography Open Database"}, "values": {"filled_shells": {"C 2p": {"electrons_per_atom": 3.1, "centre_eV": null, "lower_mark_eV": null, "upper_mark_eV": -1.2}, "H 1s": {"electrons_per_atom": 0.7, "centre_eV": -5.82, "lower_mark_eV": -9.9, "upper_mark_eV": -3.3}, "S 3p": {"electrons_per_atom": 4.1, "centre_eV": -2.86, "lower_mark_eV": -8.1, "upper_mark_eV": -0.2}}, "shares_within_0.3_eV_of_the_valence_band_top_percent": {"S 3p": 78, "C 2p": 17, "the rest": 5}, "shares_within_0.3_eV_of_the_conduction_band_bottom_percent": {"C 2p": 48, "S 3p": 41, "the rest": 11}, "shares_of_the_highest_filled_state_percent": {"S 3p": 80, "C 2p": 14, "the rest": 6}, "shares_of_the_lowest_empty_state_percent": {"C 2p": 47, "S 3p": 41, "the rest": 12}}, "ground_state": {"method": "r²SCAN+rVV10", "program": "our DFT code", "energy_above_hull_meV_per_atom": 177, "magnetic_order": "none"}, "notes_on_the_results": {"notes": ["Part of C 2p lies far down, among the s bands, which pull its lower mark down to −11.9 eV, and can pull its centre too, which comes out at −5.38 eV, so neither is given as a value."]}, "run_times": {"this_property": ["Our DFT code, r²SCAN+rVV10 single point with density of states (24 atoms, 100 k-points, 900-point k-mesh for the density of states): 39 s on 16 vCPUs (AMD EPYC)."]}}